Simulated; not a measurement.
{"formula": "Mo3Si0.75Ga0.25", "space_group": "Pm-3n", "property": "random alloy", "of": {"alloy": "Mo3Si1-xGax", "x": 0.25}, "method": {"name": "r²SCAN on a special quasirandom cell of 64 atoms, at 0 K and without the entropy of mixing", "program": "The DFT code, and icet 4.0 for the arrangement", "known_error": "We have no test on such alloys, and in our tests on eight alloys of two metals, the mixing energy missed the measured or fitted one by 17 meV per atom on average, and by 48 in Cu–Au."}, "notes": ["Neither end member was found to have moments, and the cell was calculated without spin.", "The cell holds only 4 Ga atoms, so it is a rough stand-in for a random alloy.", "The distances are means over each shared site's 12 nearest atoms."], "structure": {"cell": {"a": 4.898}, "sites": [["Mo", "6c", 0.25, 0, 0.5], [{"Si": 0.75, "Ga": 0.25}, "2a", 0, 0, 0]], "relaxed_in": "r²SCAN", "starting_structure": "one between the relaxed Mo3Si and Mo3Ga, both begun in the structure of Mo3Si, which is a measured one from the Crystallography Open Database"}, "values": {"mixing_energy_meV_per_atom": -2.5, "interaction_parameter_eV_per_shared_site": -0.054, "formation_energy_eV_per_atom": -0.296, "density_g_per_cm3": 9.22, "volume_Å3_per_atom": 14.69, "volume_above_vegards_law_percent": 0.0, "mean_nearest_neighbour_distances_Å": {"Mo–Si": 2.73, "Mo–Ga": 2.75}}, "ground_state": {"method": "r²SCAN", "program": "dft", "energy_above_hull_meV_per_atom": 0}, "notes_on_the_results": {"notes": ["The mixing energy takes the end members on the cell's own k-points, and would be −3.5 meV per atom with them on their usual meshes. In our tests on small cells of metals, the k-points left errors of up to 4 meV per atom in the mixing energy.", "The structure is the supercell's average, in Mo3Si's symmetry, and the atoms lie up to 0.03 Å from its sites. A learned potential took the relaxation's first steps, and DFT finished it.", "The formation energy is relative to bcc Mo, diamond Si and α-Ga."]}, "run_times": {"this_property": ["r²SCAN single point, 10 runs (8 atoms): from 3 s (5×5×5 k-mesh, spin-polarised) to 10 s (686 k-points) on 4 vCPUs, summing to 65 s.", "r²SCAN single point, 3 runs: from 24 s (8 atoms, 960 k-points) to 4.5 min (64 atoms, 120 k-points) on 16 vCPUs (AMD EPYC), summing to 5.5 min.", "r²SCAN relaxation, 2 runs (8 atoms, 500 k-points): 8 s (4 steps) and 11 s (5 steps) on 4 vCPUs.", "r²SCAN relaxation (64 atoms, 4×4×4 k-mesh, 4 steps): 4.7 min on 16 vCPUs (AMD EPYC).", "r²SCAN single point with band energies, 2 runs (8 atoms, 500 k-points): 8 s (bands at 85 k-points) and 10 s (bands at 100 k-points) on 4 vCPUs.", "The learned potential PET-MAD, first guess at the structure, which DFT may not use (8 atoms): 12 s on 4 vCPUs (Intel Xeon).", "The learned potential PET-MAD, relaxations of the shaken end members, with the choice of their supercell (64 atoms): 22 s on 4 vCPUs (Intel Xeon).", "icet and the learned potential PET-MAD, search for a special quasirandom structure, and its relaxation to start DFT from (64 atoms): 19 s on 4 vCPUs (Intel Xeon).", "Together these used 2.9 vCPU-hours.", "Its runs, timed or not, include those on its pure end members."]}}